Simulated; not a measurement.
{"formula": "HgCdTe2", "space_group": "I-42d", "property": "Seebeck coefficient against doping and temperature", "of": {"carriers": "electrons"}, "method": {"name": "Boltzmann equation at a constant relaxation time, on r²SCAN's bands with spin–orbit coupling and without rVV10", "program": "The DFT code and BoltzTraP2 26.3.1", "known_error": "In our tests on six undoped semimetals at 300 K, it had the wrong sign in four, and missed the measured coefficients by 9 to 177 μV/K. In later tests with the DFT code on ScAs and WSi₂, whose bands overlap by over 1 eV, it had the right signs, and missed their small coefficients by up to 7 μV/K. In our tests on 18 doped crystals with gaps under 1 eV in r²SCAN, it missed 76 measured coefficients by 24 μV/K in the median, and nine in ten by under 100."}, "notes": ["BoltzTraP2 interpolated the bands from 124 k-points that symmetry leaves distinct, and misses further points near the edges by about 1 meV.", "The undoped values hang on the gap, and the coefficient above all on the assumption that electrons and holes have the same relaxation time. At 300 K they hold only for a perfect crystal, since a real one's defects can outnumber so few carriers.", "Each mass is that of one parabolic band with as many electrons and the same conductivity or Seebeck coefficient. Those are of the electrons alone, and count the undoped crystal's own among them.", "The values without an axis are for grains of all orientations side by side.", "While one sign of carrier conducts, the coefficient depends on how the relaxation time changes with energy, and not on its length. The second set of values has scattering in proportion to the density of states, which in doped crystals missed measurements by more, nearly always falling short, and sometimes had the wrong sign.", "Doping only moves the Fermi level in the static crystal's bands, which is crude at 10²¹ per cm³. Phonon drag and polarons are left out, and whether the crystal can be so doped or so heated isn't calculated.", "The remaining notes are on the crystal's structure and ground state.", "The ground state's two gaps alone don't show whether spin–orbit coupling has inverted the bands.", "With spin–orbit coupling a gap in r²SCAN+rVV10 is usually too narrow, unless the bands are inverted, so it needn't be nearer the real one than the gap without."], "caution": "Some of these results are doubtful; see the notes after them.", "structure": {"cell": {"a": 6.517, "c": 13.057}, "sites": [["Hg", "4a", 0, 0, 0], ["Cd", "4b", 0, 0, 0.5], ["Te", "8d", 0.251, 0.25, 0.125]], "relaxed_in": "r²SCAN+rVV10", "starting_structure": "a calculated one from the Open Quantum Materials Database"}, "values": {"net_doping_per_cm3": [1e+18, 1e+19, 1e+20, 1e+21], "seebeck_coefficient_microvolt_per_K": {"300 K": [-88, -38, null, null], "600 K": [-122, -77, null, null], "900 K": [-98, -106, null, null]}, "seebeck_coefficient_with_scattering_by_density_of_states_microvolt_per_K": {"300 K": [-17, 0, null, null], "600 K": [-50, -3, null, null], "900 K": [-50, -14, null, null]}, "seebeck_coefficient_by_axis_microvolt_per_K": {"a": {"300 K": [-88, -38, null, null], "600 K": [-122, -77, null, null], "900 K": [-98, -107, null, null]}, "c": {"300 K": [-88, -39, null, null], "600 K": [-122, -77, null, null], "900 K": [-97, -106, null, null]}}, "conductivity_over_relaxation_time_1e18_per_ohm_m_s": {"300 K": [0.62, 3.1, null, null], "600 K": [0.74, 3.0, null, null], "900 K": [1.4, 2.9, null, null]}, "conductivity_over_relaxation_time_by_axis_1e18_per_ohm_m_s": {"a": {"300 K": [0.62, 3.1, null, null], "600 K": [0.74, 3.0, null, null], "900 K": [1.4, 2.9, null, null]}, "c": {"300 K": [0.61, 3.1, null, null], "600 K": [0.74, 3.0, null, null], "900 K": [1.4, 2.9, null, null]}}, "undoped_seebeck_coefficient_microvolt_per_K": {"300 K": -168, "600 K": -107, "900 K": -87}, "undoped_seebeck_coefficient_with_scattering_by_density_of_states_microvolt_per_K": {"300 K": -148, "600 K": -73, "900 K": -56}, "undoped_seebeck_coefficient_by_axis_microvolt_per_K": {"a": {"300 K": -169, "600 K": -107, "900 K": -87}, "c": {"300 K": -168, "600 K": -107, "900 K": -86}}, "undoped_conductivity_over_relaxation_time_1e18_per_ohm_m_s": {"300 K": 0.089, "600 K": 0.55, "900 K": 1.3}, "undoped_conductivity_over_relaxation_time_by_axis_1e18_per_ohm_m_s": {"a": {"300 K": 0.089, "600 K": 0.55, "900 K": 1.3}, "c": {"300 K": 0.088, "600 K": 0.54, "900 K": 1.3}}, "undoped_carriers_of_each_sign_per_cm3": {"300 K": 9.1e+16, "600 K": 9.6e+17, "900 K": 3.2e+18}, "fermi_level_above_the_conduction_band_bottom_eV": {"300 K": [0.11, 0.32, null, null], "600 K": [0.11, 0.31, null, null], "900 K": [0.15, 0.28, null, null]}, "conductivity_mass_in_electron_masses": {"300 K": [0.046, 0.09, null, null], "600 K": [0.059, 0.095, null, null], "900 K": [0.081, 0.1, null, null]}, "seebeck_mass_in_electron_masses": {"300 K": [0.031, 0.06, null, null], "600 K": [0.039, 0.062, null, null], "900 K": [0.053, 0.066, null, null]}, "highest_power_factor_over_relaxation_time_1e10_W_per_m_K2_s": {"300 K": 0.48, "600 K": 1.8, "900 K": 3.7}, "doping_at_that_power_factor_per_cm3": {"300 K": 4e+18, "600 K": 1e+19, "900 K": 3e+19}, "seebeck_coefficient_at_that_power_factor_microvolt_per_K": {"300 K": -53, "600 K": -76, "900 K": -75}, "with_a_coefficient_of_at_least_100_microvolt_per_K": {"highest_power_factor_over_relaxation_time_1e10_W_per_m_K2_s": {"300 K": 0.47, "600 K": 1.7, "900 K": 3.4}, "doping_at_that_power_factor_per_cm3": {"300 K": 7e+17, "600 K": 4e+18, "900 K": 1e+19}, "seebeck_coefficient_at_that_power_factor_microvolt_per_K": {"300 K": -101, "600 K": -101, "900 K": -100}}, "gap_of_these_bands_eV": 0.12}, "ground_state": {"method": "r²SCAN+rVV10", "program": "dft", "energy_above_hull_meV_per_atom": 5, "magnetic_order": "none"}, "notes_on_the_results": {"notes": ["The undoped crystal's own electrons and holes change the coefficient by 10 μV/K or more up to 10¹⁸ per cm³ at 600 K and up to 10¹⁸ at 900 K, and the second set's often at heavier doping and lower temperature too. Those values hang on the gap, and on giving electrons and holes the same relaxation time. r²SCAN usually makes a gap too narrow. HSE06 gives these bands a gap of 0.48 eV.", "The bands have a gap of 0.12 eV, against a gap of 0.38 eV without spin–orbit coupling. A narrow gap or an overlap can change much with the method, and these results with it.", "Within 0.3 eV of their bottom, the conduction bands have minima at Γ (one valley).", "A null Seebeck coefficient at one doping is where the Fermi level would lie over 0.5 eV beyond the gap, which wasn't calculated.", "The highest power factor is sought among the dopings of 10¹⁷ to 10²¹ per cm³ that give the coefficient the carriers' own sign, and leave the Fermi level within 0.5 eV of the gap. At 300, 600 and 900 K its coefficient is under 100 μV/K in size, so the carriers' own conduction of heat would leave a poor thermoelectric.", "The remaining notes are on the crystal's structure and ground state.", "In r²SCAN+rVV10, a gap as narrow as this crystal's is often half the real one, or less."]}, "run_times": {"this_property": ["r²SCAN single point, 2 runs (8 atoms): 7 s (32 k-points) and 12 s (147 k-points) on 4 vCPUs (AMD EPYC).", "r²SCAN single point with band energies, 3 runs (8 atoms, 75 k-points): from 9 s (bands at 3 k-points) to 23 s (bands at 61 k-points) on 4 vCPUs (AMD EPYC), summing to 42 s.", "r²SCAN+SOC single point with band energies, 4 runs (8 atoms, 75 k-points): from 18 s (bands at 8 k-points) to 45 s (bands at 70 k-points) on 16 vCPUs (AMD EPYC), summing to 2.1 min.", "BoltzTraP2, band interpolation and Boltzmann transport (8 atoms, 8 bands, 124 irreducible k-points): 6 s on 4 vCPUs (AMD EPYC).", "BoltzTraP2, band interpolation and search for valleys (8 atoms, 8 bands, 124 irreducible k-points): 6 s on 4 vCPUs (AMD EPYC).", "Together these used 38 vCPU-minutes."]}}